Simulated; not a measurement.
{"formula": "CrTiTe4", "space_group": "P2/m", "property": "electric field gradients and quadrupole couplings", "method": {"name": "r²SCAN+rVV10", "program": "our DFT code", "known_error": "In our tests on 74 crystals, none a known magnet or with a U, 83 quadrupole couplings lay typically 10% from the measured ones, but small ones can be far off, and in four salts with nearly degenerate d orbitals Fe's Mössbauer splittings were mostly 1.6 to 3 times too large."}, "notes": ["The gradients are for atoms at rest. Vzz is the tensor's principal value of largest size. A coupling is the size of eQVzz/h, for the isotope's tabulated quadrupole moment Q (Stone, IAEA, INDC(NDS)-0833, 2021). A site's number counts its element's sites in the structure's order.", "Spin–orbit coupling is left out, which can move the gradients at and beside Te. In our tests it moved some heavy elements' by next to nothing, and Bi's in Bi₂Se₃ by over half.", "The gradients are those of the magnetic state, whose order, uneven filling of the orbitals or slight distortion can give a site a gradient or an asymmetry that the structure's symmetry forbids. Where it makes a site's atoms differ, the largest is given. An NQR line leaves out the hyperfine field of that order, which would split it.", "The remaining notes are on the crystal's structure and ground state.", "r²SCAN+rVV10 can give a metal moments that are too large, or that the real one lacks, and can choose the wrong order."], "caution": "Some of these results are doubtful; see the notes after them.", "values": {"sites": {"Cr": {"Vzz_1e21_V_per_m2": -2.07, "asymmetry": 0.77, "isotope": "53Cr", "quadrupole_coupling_size_MHz": 7.53, "highest_NQR_line_MHz": 4.12}, "Ti": {"Vzz_1e21_V_per_m2": -2.77, "asymmetry": 0.23, "Vzz_axis": "at 49° to its shortest bond (to Te)", "isotope": "49Ti", "quadrupole_coupling_size_MHz": 16.5, "highest_NQR_line_MHz": 3.52}, "Te1": {"Vzz_1e21_V_per_m2": -15.5, "asymmetry": 0.44}, "Te2": {"Vzz_1e21_V_per_m2": -15.5, "asymmetry": 0.29}}}, "structure": {"cell": {"a": 6.434, "b": 3.76, "c": 7.141, "beta": 107.63}, "sites": [["Cr", "1a", 0, 0, 0], ["Ti", "1e", 0.5, 0.5, 0], ["Te", "2m", 0.2465, 0, 0.7496], ["Te", "2n", 0.2438, 0.5, 0.2459]], "relaxed_in": "r²SCAN+rVV10", "starting_structure": "a calculated one from the Alexandria database"}, "ground_state": {"method": "r²SCAN+rVV10", "program": "our DFT code", "energy_above_hull_meV_per_atom": 23, "magnetic_order": "antiferromagnetic"}, "repeats": [{"of": "a calculation of field gradients", "report": ["Electric field gradients at Ti, by VASP in r²SCAN+rVV10, for the crystal at rest. Vzz is the tensor's principal value of largest size, in 10²¹ V/m², and η its asymmetry. C_Q is the size of eQVzz/h, for ⁴⁹Ti, which has spin 7/2 and Q = +247 mb. Every atom is held where it was in our DFT code's calculation of the field gradients.", "Ti: Vzz = −2.81 at 49° to its shortest bond (to Te) and η = 0.24, so ⁴⁹Ti has C_Q = 16.8 MHz and its highest NQR line at 3.57 MHz.", "Vzz at other sites: Cr −2.14 (with η = 0.81, so of unsure sign), Te1 −15.1, Te2 −15.1.", "Spin–orbit coupling is left out, which can move the gradients at and beside Te.", "In our tests in r²SCAN, gradients of over 10²¹ V/m² differed between the two codes by 2.5% in the median, and by 14% or more at one site in ten.", "The number of sites follows from the structure, which the repeat holds, so it isn't checked."]}], "notes_on_the_results": {"notes": ["At Cr, Te1 and Te2, a coarser mesh of k-points may change the gradient by up to a quarter, or by 0.04 × 10²¹ V/m² where it is small.", "The remaining notes are on the crystal's structure and ground state.", "Another structure of this formula, one from Alexandria in space group C2/m, lies 9 meV per atom below the crystal."]}, "run_times": {"this_property": ["Our DFT code, r²SCAN+rVV10 single point with electric field gradients, 2 runs (12 atoms, spin-polarised): 34 s (264 k-points) and 64 s (560 k-points) on 16 vCPUs (AMD EPYC)."]}}